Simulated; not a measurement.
{"formula": "InGa3O6", "space_group": "Cm", "property": "point defect", "of": {"defect": "F on O's site", "site": ["O", "2a", 0.9924, 0, 0.6826]}, "method": {"name": "HSE06 supercell at one k-point, with the atoms held where r²SCAN left them after a search in PBEsol, and corrected for its size", "program": "VASP 6.6.1, with our DFT code for the band gap and the permittivities, and pydefect 0.10.1 for the correction", "known_error": "Twenty donors' levels were 0.13 eV from measured ones on average, but the eight deeper than 0.1 eV were 0.3 off and the worst 1.2."}, "notes": ["Only the nearest neighbours are listed, so longer bonds may be left out.", "The remaining notes are on the crystal's structure and ground state.", "The gap of an oxide of Zn, Cd, In or tetravalent Sn in r²SCAN is often half the real one."], "caution": "Some of these results are doubtful; see the notes after them.", "values": {"host_band_gap_eV": 3.35, "stable_charges": [1, 0], "transition_levels": [{"charges": "+1/0", "above_valence_band_eV": 3.33, "below_conduction_band_eV": 0.02, "kind": "shallow donor"}]}, "structure": {"cell": {"a": 11.506, "b": 3.174, "c": 6.763, "beta": 109.02}, "sites": [["In", "2a", 0, 0, 0], ["Ga", "2a", 0.2506, 0, 0.656], ["Ga", "2a", 0.4943, 0, 0.5226], ["Ga", "2a", 0.7876, 0, 0.2452], ["O", "2a", 0.3602, 0, 0.9164], ["O", "2a", 0.3065, 0, 0.4133], ["O", "2a", 0.6669, 0, 0.5822], ["O", "2a", 0.6329, 0, 0.074], ["O", "2a", 0.9572, 0, 0.291], ["O", "2a", 0.9924, 0, 0.6826]], "relaxed_in": "r²SCAN", "starting_structure": "a calculated one from the Alexandria database"}, "ground_state": {"method": "r²SCAN", "program": "our DFT code", "energy_above_hull_meV_per_atom": 96, "magnetic_order": "none"}, "notes_on_the_results": {"notes": ["The perfect crystal gains by a distortion that a defect or a carrier set off in another calculation, so it is probably unstable at 0 K, and these numbers are for the undistorted form.", "Charges from +1 to −1 were calculated, in a supercell of 90 atoms whose images lie 9.5 Å apart. There, at one mean-value k-point, away from Γ, VASP relaxed 13 defect structures with PBEsol, and then, with r²SCAN, the best at each charge that the defect held. A relaxation stops, often at its first step in the second functional, once it is predicted to gain under 4 meV more in the first or 8 meV in the second, and that gain is counted. One that runs out of steps may have up to 50 meV left. The size correction (after Kumagai and Oba) uses a static permittivity of 10.1 to 19.0 by axis. Of three sites it is on the one that is lowest at a charge of +1, by 0.32 and 0.65 eV in PBEsol. Its other charges were started only there, and on another site its levels may differ. Of the six sites that O has, only three were calculated.", "VASP then ran HSE06 on two of the defect's structures and on the perfect cell, with the atoms held. Those are the states that were stable in r²SCAN or might become so, and the hybrid hasn't tested any other charge. The valence-band top is the perfect cell's highest level, moved by r²SCAN's step from its k-point to the true top, and the gap of 3.3 eV is HSE06's by our DFT code.", "As the Fermi level rises through the gap, the defect's charge goes from +1 to 0. (+1/0) is shallow: no deeper state of its electron was found, and a hydrogen-like model with a calculated band mass of 0.25 free-electron masses binds it by roughly 0.019 eV. No negative state was found to be stable in the gap.", "Counting from the valence-band top, the study from r²SCAN's energies, in the same gap, has (+1/0) shallow, about 0.019 eV from the conduction-band bottom by a hydrogen-like model.", "At a charge of +1, it has 2 Ga at 2.11 Å, 1 In at 2.26 Å and 1 O at 2.50 Å, where O had 2 Ga at 1.92 Å, 1 In at 2.12 Å and 1 O at 2.54 Å.", "In HSE06 some of the charge is in a band at a charge of 0, so that state is left out.", "At a charge of −1 the extra electrons spread widely from each of the search's usual starting structures that settled in PBEsol, whose conduction band lies too low. So four distorted starting structures were relaxed again at a k-point where that band lies 1.08 eV higher. The lowest structure that kept those electrons localised was relaxed in r²SCAN at the usual k-point, and kept them there too.", "These further numbers aren't settled. A state at a charge of 0 isn't counted, since some of the charge is in a band. If it is counted, then by HSE06's own states, at +1 and 0, (+1/0) lies 0.63 eV inside the conduction band. The energy of so spread an electron depends on the cell. At its one k-point, the perfect crystal's lowest empty level lies 0.80 eV above the conduction-band bottom, and the electron gains up to 0.12 eV by exchange with itself.", "A shallow level's depth isn't the hybrid's own, since the model takes its mass and permittivity from the study in r²SCAN. HSE06 often makes so wide a gap too narrow, by a few tenths of an eV or, in the widest, by over 2 eV, so levels may lie further from one edge or both than is given, and one just inside the true gap may be missed.", "The remaining notes are on the crystal's structure and ground state.", "The crystal's relaxation moved far from the starting structure."]}, "run_times": {"this_property": ["Our DFT code, r²SCAN single point (10 atoms, 96 k-points): 8 s on 4 vCPUs (AMD EPYC).", "Our DFT code, HSE06 single point with band energies (10 atoms, 96 k-points, bands at 3 k-points): 15 min on 16 vCPUs (AMD EPYC).", "Our DFT code, r²SCAN single point with band energies (10 atoms, 225 k-points, bands at 4 k-points): 11 s on 4 vCPUs (AMD EPYC).", "Our DFT code, r²SCAN DFPT Γ-point phonons, permittivity and Born charges with their ground state (10 atoms, 135 k-points, further k-points of its own for the field's response): 41 s on 16 vCPUs (AMD EPYC).", "pydefect, finite-size charge corrections, 14 runs: 2 to 3 s each on 4 vCPUs, summing to 30 s.", "Its runs, timed or not, include those on the perfect crystal, and the semilocal search for the defect's structures."]}}